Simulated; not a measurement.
{"formula": "ZrV3O9", "space_group": "Cc", "property": "spontaneous polarisation and its reversal", "method": {"name": "r²SCAN+U (U = 1 eV on V), by the Berry phase along a path from a relaxed non-polar structure, at 0 K", "program": "The DFT code, with our own scripts for that structure, the path, the branch and the barrier", "known_error": "The error of these figures isn't known, since our tests against measurement counted no such run."}, "notes": ["Of two far references that were found, DFT was given only the one that a learned potential, PET-OMat, chose after relaxing each itself. No value here is the potential's.", "The search can miss a real ferroelectric, as in our tests it did NaNO₂, which reverses by turning its groups.", "The remaining notes are on the crystal's structure and ground state.", "r²SCAN+U can choose the wrong magnetic order, or give one to a crystal that really has none.", "A U can give moments to a compound with one d electron that really has none, as it does the metal SrVO₃, and VO₂, whose ions really pair."], "caution": "Some of these results are doubtful; see the notes after them.", "structure": {"cell": {"a": 14.614, "b": 7.177, "c": 10.494, "beta": 126.59}, "sites": [["Zr", "4a", 0, 0.2435, 0], ["V", "4a", 0.129, 0.4064, 0.8186], ["V", "4a", 0.2542, 0.0427, 0.7554], ["V", "4a", 0.3637, 0.3983, 0.6741], ["O", "4a", 0.0266, 0.3528, 0.8423], ["O", "4a", 0.0914, 0.4563, 0.1613], ["O", "4a", 0.145, 0.0805, 0.1013], ["O", "4a", 0.2009, 0.1934, 0.822], ["O", "4a", 0.2461, 0.4896, 0.5034], ["O", "4a", 0.3241, 0.1718, 0.6957], ["O", "4a", 0.3489, 0.1059, 0.3998], ["O", "4a", 0.4028, 0.4698, 0.3316], ["O", "4a", 0.4698, 0.3779, 0.655]], "relaxed_in": "r²SCAN+U (U = 1 eV on V)", "starting_structure": "a calculated one from the Alexandria database"}, "values": {"spontaneous_polarisation_μC_per_cm2": null, "switching_barrier_upper_bound_meV_per_atom": null, "polar_well_depth_upper_bound_meV_per_atom": null, "ideal_switching_field_upper_bound_MV_per_cm": null}, "ground_state": {"method": "r²SCAN+U", "program": "dft", "energy_above_hull_meV_per_atom": 50, "magnetic_order": "ferromagnetic", "kind_of_order_is_decided_in_this_method": false}, "notes_on_the_results": {"notes": ["This run failed a check, so its figures are only in these notes, as calculated, and aren't given as values. The route that was found is so long and so high that it says little of the crystal's own polarisation.", "The polarisation came out as 24.0 μC/cm², along [0.13 0 1]. The polarisation is the change from the reference, a non-polar structure halfway to the reversed crystal, on the one branch that the Berry phase follows over 11 points of a path from there to the crystal, which are interpolated and not relaxed. It is the charge that this route carries, and one that moves other atoms, or turns whole molecules, can give another size or the opposite sign.", "Relaxed with its symmetry held, the reference has space group C2/c, and came out 123 meV per atom above the crystal.", "With its own axes and origin, it has a = 12.931 Å, b = 7.055 Å, c = 9.112 Å and beta = 119.82°, with Zr at 4e (0, 0.5768, 0.25), V at 4c (0.25, 0.25, 0), V at 8f (0.1137, 0.1603, 0.5457), O at 4a (0, 0, 0), O at 8f (0.0665, 0.3287, 0.4002), O at 8f (0.1148, 0.3215, 0.989), O at 8f (0.1413, 0.2676, 0.7396) and O at 8f (0.2167, 0.0274, 0.5367).", "From the reference to the crystal, the crystal's sites move along the polarisation by Zr +0.65, V1 +0.49, V2 −0.25, V3 +0.03, O1 +0.48, O2 +0.07, O3 −0.27, O4 +0.14, O5 −0.06, O6 −0.41, O7 −0.28, O8 +0.55 and O9 −0.22 Å, measured from the mean of the O atoms. The largest shift in any direction is 1.27 Å, of O.", "Barrier to reversal: at most 255 meV per atom, at 45% of the way from the crystal to the reference. The points between the two are interpolated and not relaxed, so the hump may be far smaller or absent on a better path, and another route could be easier. Without the hump, the barrier would be the reference's own height.", "Ideal switching field: at most 607 MV/cm, from the path's steepest slope of the energy against the polarisation, with the whole crystal turning over at once. Real crystals switch at far lower fields, by moving the walls between domains, if they don't break down first.", "The path has a gap at every point that was calculated, and the reference's is 1.91 eV.", "The search found only far references, which take a large shear, or a shift of over 1.2 Å for some atom or 0.56 Å as a root mean square. A real crystal may well not switch by so long a route.", "With a U this crystal's electrons have several states, which weren't searched again in the reference. That could therefore lie lower, so its energy, the well's depth and the field aren't given as values. Where a reference slides back into the crystal, it is relaxed again from a symmetric filling of the orbitals, which can leave it tens of meV per atom too high.", "The remaining notes are on the crystal's structure and ground state.", "The magnetic order is undecided, since the lowest states are too close to rank with confidence."]}, "run_times": {"this_property": ["The learned potential PET-OMat, screening of polarisation-switching paths (26 atoms, 2 paths): 27 s on 4 vCPUs (Intel Xeon).", "r²SCAN+U relaxation, 2 runs (26 atoms, spin-polarised): 31 s (60 k-points, 2 steps) and 1.8 min (45 k-points, 14 steps) on 16 vCPUs (AMD EPYC).", "r²SCAN+U single point (26 atoms, 108 k-points, spin-polarised): 45 s on 16 vCPUs (AMD EPYC).", "r²SCAN+U single point with band energies, 2 runs (26 atoms, 108 k-points, spin-polarised): 53 s (bands at 22 k-points) and 76 s (bands at 74 k-points) on 16 vCPUs (AMD EPYC).", "r²SCAN+U single point with Berry-phase polarisation, 11 runs (26 atoms, 4×4×4 k-mesh, spin-polarised): 99 s to 2.6 min each on 16 vCPUs (AMD EPYC), summing to 24 min.", "Together these used 7.7 vCPU-hours."]}}